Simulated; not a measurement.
{"series": "SiHOCH(CH3)2* → CH3CH(CH3)O* + SiH*, on the clean faces of conductors", "what_changes": "the face", "about": "These values are gathered from the members' own records, and the series may have further members that aren't given here. A pair of members is compared in the methods that have both. The methods disagree on it if two put it in opposite orders, each by more than any stated margin, and it's otherwise too close to tell if one is within that margin. Signs are counted likewise. A percentage is null where the mean size is within the margin. Agreement between methods doesn't show that they're right.", "quantities": [{"quantity": "the reaction's energy, in eV", "methods_and_checks": ["Plane-wave PAW DFT. rev-vdW-DF2 made the structures and vibrations, from starts that learned potentials proposed, and r²SCAN+rVV10, optB88-vdW and RPBE are single points on those structures. optB88-vdW is close kin to rev-vdW-DF2, so their agreement shows little, and RPBE has no dispersion, so it binds large fragments too weakly. A star marks what is adsorbed. Each fragment is alone in its cell on a clean face, where a film that grows is crowded and rough. Energies are electronic, with no zero-point energy unless they say so. Against 9 binding energies of H, O and small molecules on Ru, Rh and Ir, derived from measurements, the mean absolute error was 0.33 eV (29% of the mean size) in rev-vdW-DF2, 0.49 (43%) in r²SCAN+rVV10, 0.33 (29%) in optB88-vdW and 0.29 (25%) in RPBE. In rev-vdW-DF2, all of them were too strong. RPBE's error is mostly that of NH₃ and two alkanes, which it binds too weakly or not at all. In rev-vdW-DF2, 7 differences between them of over 0.2 eV (0.61 on average) were 25% off, and 100% had the right sign. So rev-vdW-DF2 missed our pass mark (0.2 eV and 25%, with differences under 50% off and 85% right in sign). Trends between faces are barely tested. No measured case had a halogen, a precursor or a large ligand, or was on Mo or a compound."], "members": [{"member": "C49-TiSi₂(021)", "note": "SiHOCH(CH3)2* moves an atom of the slab by 1.03 Å, so it doesn't simply lie on the face as that was cut.", "rev-vdW-DF2": -0.85, "r²SCAN+rVV10": -0.98, "optB88-vdW": -0.72, "RPBE": -0.92}, {"member": "C54-TiSi₂(111)", "rev-vdW-DF2": 0.14, "r²SCAN+rVV10": 0.21, "optB88-vdW": 0.24, "RPBE": 0.45}, {"member": "C54-TiSi₂(131)", "rev-vdW-DF2": -0.41, "r²SCAN+rVV10": -0.3, "optB88-vdW": -0.42, "RPBE": -0.51}, {"member": "Ti₅Si₃(0001)", "note": "SiHOCH(CH3)2* has no spin in r²SCAN+rVV10, which would make the slab a stronger magnet. Its energy includes rev-vdW-DF2's change with spin less the clean slab's, of -0.01 eV. SiHOCH(CH3)2* had the program's warning on its electronic state: unconfirmed state. CH3CH(CH3)O* has no spin in r²SCAN+rVV10, which would make the slab a stronger magnet. Its energy includes rev-vdW-DF2's change with spin less the clean slab's, of -0.03 eV. CH3CH(CH3)O* had the program's warning on its electronic state: unconfirmed state. SiH* has no spin in r²SCAN+rVV10, which would make the slab a stronger magnet. Its energy includes rev-vdW-DF2's change with spin less the clean slab's, of -0.01 eV. SiH* had the program's warning on its electronic state: unconfirmed state.", "rev-vdW-DF2": -1.01, "r²SCAN+rVV10": -1.04, "optB88-vdW": -0.96, "RPBE": -0.6}], "agreement": {"margin": 0.05, "all methods but RPBE": {"on_each_member's_sign": {"agree": 4, "disagree": 0}, "on_each_pair's_order": {"agree": 6, "disagree": 0}}, "all methods": {"on_each_member's_sign": {"agree": 4, "disagree": 0}, "on_each_pair's_order": {"agree": 5, "disagree": 1}}, "r²SCAN+rVV10 against rev-vdW-DF2": {"on_each_member's_sign": {"agree": 4, "disagree": 0}, "on_each_pair's_order": {"agree": 6, "disagree": 0}, "mean_difference": 0.005, "mean_absolute_difference_as_percent_of_the_mean_size": 14.1, "mean_absolute_difference_in_changes_between_members_as_percent_of_their_mean_size": 21.1}, "optB88-vdW against rev-vdW-DF2": {"on_each_member's_sign": {"agree": 4, "disagree": 0}, "on_each_pair's_order": {"agree": 6, "disagree": 0}, "mean_difference": 0.0675, "mean_absolute_difference_as_percent_of_the_mean_size": 12.0, "mean_absolute_difference_in_changes_between_members_as_percent_of_their_mean_size": 12.1}, "RPBE against rev-vdW-DF2": {"on_each_member's_sign": {"agree": 4, "disagree": 0}, "on_each_pair's_order": {"agree": 5, "disagree": 1}, "mean_difference": 0.137, "mean_absolute_difference_as_percent_of_the_mean_size": 36.9, "mean_absolute_difference_in_changes_between_members_as_percent_of_their_mean_size": 49.1}}}, {"quantity": "the barrier, as the rise from the reactants to the highest of them, the top and the products, in eV", "methods_and_checks": ["Plane-wave PAW DFT. rev-vdW-DF2 made the structures and vibrations, from starts that learned potentials proposed, and r²SCAN+rVV10, optB88-vdW and RPBE are single points on those structures. optB88-vdW is close kin to rev-vdW-DF2, so their agreement shows little, and RPBE has no dispersion, so it binds large fragments too weakly. A star marks what is adsorbed. Each fragment is alone in its cell on a clean face, where a film that grows is crowded and rough. Energies are electronic, with no zero-point energy unless they say so. Against 15 barriers of small molecules on Ru, Rh, Ir and NiAl, derived from measurements (three are those of functionals that match molecular beams, one of them RPBE), the mean absolute error was 0.41 eV (46% of the mean size) in rev-vdW-DF2, 0.50 (55%) in r²SCAN+rVV10, 0.35 (39%) in optB88-vdW and 0.16 (18%) in RPBE. On average rev-vdW-DF2 put the 7 from the gas 0.56 eV (77%) too low, the 5 splittings on the surface 0.29 eV (31%) too low and the 3 recombinations 0.28 eV (22%) too high. In rev-vdW-DF2, 29 differences between them of over 0.2 eV (0.87 on average) were 58% off, and 86% had the right sign. So rev-vdW-DF2 missed our pass mark (0.2 eV and 25%, with differences under 50% off and 85% right in sign). RPBE met it. Trends between faces are barely tested. No measured case had a halogen, a precursor or a large ligand, or was on Mo or a silicide."], "members": [{"member": "C49-TiSi₂(021)", "note": "SiHOCH(CH3)2* moves an atom of the slab by 1.03 Å, so it doesn't simply lie on the face as that was cut.", "rev-vdW-DF2": 0.16, "r²SCAN+rVV10": 0.11, "optB88-vdW": 0.25, "RPBE": 0.01}, {"member": "C54-TiSi₂(111)", "rev-vdW-DF2": 0.56, "r²SCAN+rVV10": 0.72, "optB88-vdW": 0.64, "RPBE": 0.98}, {"member": "C54-TiSi₂(131)", "rev-vdW-DF2": 0.09, "r²SCAN+rVV10": 0.13, "optB88-vdW": 0.1, "RPBE": 0.08}, {"member": "Ti₅Si₃(0001)", "note": "SiHOCH(CH3)2* has no spin in r²SCAN+rVV10, which would make the slab a stronger magnet. Its energy includes rev-vdW-DF2's change with spin less the clean slab's, of -0.01 eV. SiHOCH(CH3)2* had the program's warning on its electronic state: unconfirmed state. CH3CH(CH3)O* has no spin in r²SCAN+rVV10, which would make the slab a stronger magnet. Its energy includes rev-vdW-DF2's change with spin less the clean slab's, of -0.03 eV. CH3CH(CH3)O* had the program's warning on its electronic state: unconfirmed state. SiH* has no spin in r²SCAN+rVV10, which would make the slab a stronger magnet. Its energy includes rev-vdW-DF2's change with spin less the clean slab's, of -0.01 eV. SiH* had the program's warning on its electronic state: unconfirmed state. The top has no spin in r²SCAN+rVV10, which would make the slab a stronger magnet. Its energy includes rev-vdW-DF2's change with spin less the clean slab's, of -0.01 eV. The top had the program's warning on its electronic state: unconfirmed state. ", "rev-vdW-DF2": 0.36, "r²SCAN+rVV10": 0.46, "optB88-vdW": 0.35, "RPBE": 0.28}], "agreement": {"margin": 0.05, "all methods but RPBE": {"on_each_member's_sign": {"agree": 4, "disagree": 0}, "on_each_pair's_order": {"agree": 5, "disagree": 0, "too_close_to_tell": 1}}, "all methods": {"on_each_member's_sign": {"agree": 3, "disagree": 0, "too_close_to_tell": 1}, "on_each_pair's_order": {"agree": 5, "disagree": 1}}, "r²SCAN+rVV10 against rev-vdW-DF2": {"on_each_member's_sign": {"agree": 4, "disagree": 0}, "on_each_pair's_order": {"agree": 5, "disagree": 0, "too_close_to_tell": 1}, "mean_difference": 0.0625, "mean_absolute_difference_as_percent_of_the_mean_size": 29.9, "mean_absolute_difference_in_changes_between_members_as_percent_of_their_mean_size": 42.9}, "optB88-vdW against rev-vdW-DF2": {"on_each_member's_sign": {"agree": 4, "disagree": 0}, "on_each_pair's_order": {"agree": 6, "disagree": 0}, "mean_difference": 0.0425, "mean_absolute_difference_as_percent_of_the_mean_size": 16.2, "mean_absolute_difference_in_changes_between_members_as_percent_of_their_mean_size": 23.0}, "RPBE against rev-vdW-DF2": {"on_each_member's_sign": {"agree": 3, "disagree": 0, "too_close_to_tell": 1}, "on_each_pair's_order": {"agree": 5, "disagree": 1}, "mean_difference": 0.045, "mean_absolute_difference_as_percent_of_the_mean_size": 56.4, "mean_absolute_difference_in_changes_between_members_as_percent_of_their_mean_size": 110.6}}}]}